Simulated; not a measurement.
{"material": "K₀.₅Na₀.₅TaO₃/SrTiO₃ on K₀.₅Na₀.₅TaO₃(001)", "family": "junctions of perovskite oxides", "design": {"substrate": "K0.5Na0.5TaO3", "face": "001", "first": "K0.5Na0.5TaO3", "second": "SrTiO3"}, "junction": "K₀.₅Na₀.₅TaO₃/SrTiO₃ on K₀.₅Na₀.₅TaO₃(001)", "structure": "perovskite", "substrate": "K₀.₅Na₀.₅TaO₃", "face": "(001)", "method": {"program": "dft", "version": "0.2.0 for most permittivities and relaxations of superlattices", "settings": "PAW at 520 eV. Each layer is relaxed in r²SCAN as a strained bulk crystal. Its band edges are those of a dielectric-dependent hybrid, which is PBE0 with its share of exact exchange set once to the inverse of the layer's electronic permittivity in r²SCAN. r²SCAN adds the shifts from a finer k-mesh and from spin–orbit coupling. The potentials at the atoms of an r²SCAN superlattice line up the two layers, whose middles are held while the interfaces relax, and the barriers are the mean of its two interfaces'."}, "check_against_measurements": {"summary": "The barrier for holes was compared with five measured junctions (Schafranek et al., 2011; Treske et al., 2015; Baniecki et al., 2017; Kim et al., 2019; Hoffmann et al., 2026), which are too few for a verdict. Two of the five are photoemission values that their authors think 0.3 and 0.4 eV too small, and two more junctions were left out since laboratories disagree. Its mean error was 0.58 eV in a value, more than the measured values' mean size of 0.34 eV, and 0.43 eV in a change between two junctions, which beats predicting no change (0.73 eV) only through one of the five. Two barriers calculated as 1.1 eV were measured as 0.16 and 0.30 eV, and one calculated as −0.54 eV as 0.15 eV. HSE06, which hadn't been chosen beforehand, did better on the same five, with 0.37 eV in a value and 0.16 eV in a change. The barrier for electrons did worse than predicting no change, with a mean error of 1.2 eV on six junctions, whose values were derived from valence offsets and gaps, or from tunnelling fits that their authors call underestimates (Kim et al., 2017 and 2019; Cho et al., 2021). Alloys and the gaps are unchecked.", "properties": {"barrier for holes": {"bar": "missed, with too few cases, an error in a change of 0.43 eV, against a bar of 0.35 and 0.73 for predicting no change, and an error in a value of 0.58 eV, against a bar of 0.17", "least_change_taken_as_resolved": "0.75 eV"}}, "failed": {"barrier for electrons": "an error in a change of 0.83 eV, against a bar of 0.13 and 0.27 for predicting no change"}}, "warnings": "An alloy is one small ordered cell, the interfaces are undoped, and the atoms don't vibrate. Whether a layer could be grown, or would relax its strain, separate or take another structure, is untested. Each bulk layer keeps a centre of inversion, so a ferroelectric is calculated unpolarised. The superlattice's free planes can polarise. In five junctions with a titanate, barring their moves in the plane changed the r²SCAN line-up by up to 0.05 eV. Relaxed in the DFT code's r²SCAN, eleven alloys' lattice constants lay from 0.1% below to 0.8% above the interpolated ones, so an alloy's strains can be out by that much. Two B cations in equal amounts are in rock-salt order, whose gap may be far from a random alloy's. The layers share an AO plane at one interface and a BO₂ plane at the other, and the barriers are the mean of the two. Those planes leave no charge even where the cations' valences differ, so any electron gas is left out.", "definitions": "The barrier for electrons is the second layer's conduction edge less the first's, and that for holes is the first's valence edge less the second's. Of the four methods, the last is the result, and the only one that the check against measurements speaks of. The substrate only sets the lattice in the plane. Strain is positive under tension, against a lattice that in an alloy is interpolated linearly between calculated ones.", "barriers_from_the_first_layer_into_the_second_eV": {"r²SCAN": {"electrons": -0.152, "holes": -0.294}, "HSE06": {"electrons": -0.031, "holes": -0.297}, "dielectric-dependent hybrid": {"electrons": -0.168, "holes": -0.481}, "that hybrid with spin–orbit coupling": {"electrons": -0.03, "holes": -0.487}}, "calculated_alignment": "between straddling and staggered, as one barrier is under 0.1 eV", "layers": [{"material": "K₀.₅Na₀.₅TaO₃", "is_an_ordered_model_of_an_alloy": true, "strains_along_the_cell_vectors_in_the_plane_percent": [0.0, 0.0], "principal_strains_in_the_plane_percent": [0.0, 0.0], "strain_along_the_growth_percent": 1.03, "mean_bonds_A": {"Ta–O": 1.976}, "mean_B_O_B_angles_degrees": {"in the plane": 176.8, "across the plane": 177.8}, "electronic_permittivity_r2scan": 4.76, "share_of_exact_exchange": 0.21, "orbitals_of_the_edges_r2scan": {"valence": {"O 2p": 1.0}, "conduction": {"Ta 5d": 0.999}}, "gap_eV": {"r²SCAN": 2.736, "HSE06": 3.693, "dielectric-dependent hybrid": 4.089, "that hybrid with spin–orbit coupling": 3.946}, "structure_before_relaxing_A": {"symbols": ["O", "O", "O", "O", "O", "O", "O", "O", "O", "O", "O", "O", "Ta", "Ta", "Ta", "Ta", "K", "Na", "K", "Na"], "cell": [[5.567, 0.0, 0.0], [0.0, 5.567, 0.0], [0.0, 0.0, 7.873]], "positions": [[1.252575, 1.530925, -0.196823], [4.036075, 1.252575, 0.196823], [1.530925, 4.314425, -0.196823], [4.314425, 4.036075, 0.196823], [0.278353, 0.0, 1.96825], [2.505147, 2.7835, 1.96825], [1.252575, 1.530925, 4.133323], [4.036075, 1.252575, 3.739677], [1.530925, 4.314425, 4.133323], [4.314425, 4.036075, 3.739677], [-0.278353, 0.0, 5.90475], [3.061853, 2.7835, 5.90475], [0.0, 0.0, 0.0], [2.7835, 2.7835, 0.0], [0.0, 0.0, 3.9365], [2.7835, 2.7835, 3.9365], [2.7835, 0.0, 1.96825], [0.0, 2.7835, 1.96825], [2.7835, 0.0, 5.90475], [0.0, 2.7835, 5.90475]]}, "structure_after_relaxing_A": {"symbols": ["O", "O", "O", "O", "O", "O", "O", "O", "O", "O", "O", "O", "Ta", "Ta", "Ta", "Ta", "K", "Na", "K", "Na"], "cell": [[5.567, 0.0, 0.0], [0.0, 5.567, 0.0], [0.0, 0.0, 7.953786]], "positions": [[1.34385, 1.43965, 7.916644], [4.151273, 1.36775, -0.00194], [1.415727, 4.19925, 7.955727], [4.22315, 4.12735, 0.037143], [0.020175, 0.032599, 1.988447], [2.753797, 2.760869, 1.988447], [1.34385, 1.43965, 4.014036], [4.151273, 1.36775, 3.978834], [1.415727, 4.19925, 3.974953], [4.22315, 4.12735, 3.93975], [5.546825, -0.032599, 5.96534], [2.813203, 2.806131, 5.96534], [-0.0, 0.0, 0.0], [2.7835, 2.7835, 0.0], [-0.0, 0.0, 3.976893], [2.7835, 2.7835, 3.976893], [2.786238, -0.002711, 1.988447], [0.003369, 2.779999, 1.988447], [2.780762, 0.002711, 5.96534], [-0.003369, 2.787001, 5.96534]]}}, {"material": "SrTiO₃", "is_an_ordered_model_of_an_alloy": false, "strains_along_the_cell_vectors_in_the_plane_percent": [0.78, 0.78], "principal_strains_in_the_plane_percent": [0.78, 0.78], "strain_along_the_growth_percent": -0.55, "mean_bonds_A": {"Ti–O": 1.963}, "mean_B_O_B_angles_degrees": {"in the plane": 174.6, "across the plane": 172.1}, "electronic_permittivity_r2scan": 5.66, "share_of_exact_exchange": 0.177, "orbitals_of_the_edges_r2scan": {"valence": {"O 2p": 0.995, "Ti 3d": 0.005}, "conduction": {"O 2p": 0.006, "Ti 3d": 0.994}}, "gap_eV": {"r²SCAN": 2.289, "HSE06": 3.365, "dielectric-dependent hybrid": 3.44, "that hybrid with spin–orbit coupling": 3.429}, "structure_before_relaxing_A": {"symbols": ["O", "O", "O", "O", "O", "O", "O", "O", "O", "O", "O", "O", "Ti", "Ti", "Ti", "Ti", "Sr", "Sr", "Sr", "Sr"], "cell": [[5.567, 0.0, 0.0], [0.0, 5.567, 0.0], [0.0, 0.0, 7.77574]], "positions": [[1.252575, 1.530925, -0.194396], [4.036075, 1.252575, 0.194396], [1.530925, 4.314425, -0.194396], [4.314425, 4.036075, 0.194396], [0.278346, 0.0, 1.943935], [2.505154, 2.7835, 1.943935], [1.252575, 1.530925, 4.082266], [4.036075, 1.252575, 3.693473], [1.530925, 4.314425, 4.082266], [4.314425, 4.036075, 3.693473], [-0.278346, 0.0, 5.831805], [3.061846, 2.7835, 5.831805], [0.0, 0.0, 0.0], [2.7835, 2.7835, 0.0], [0.0, 0.0, 3.88787], [2.7835, 2.7835, 3.88787], [2.7835, 0.0, 1.943935], [0.0, 2.7835, 1.943935], [2.7835, 0.0, 5.831805], [0.0, 2.7835, 5.831805]]}, "structure_after_relaxing_A": {"symbols": ["O", "O", "O", "O", "O", "O", "O", "O", "O", "O", "O", "O", "Ti", "Ti", "Ti", "Ti", "Sr", "Sr", "Sr", "Sr"], "cell": [[5.567, 0.0, 0.0], [0.0, 5.567, 0.0], [0.0, 0.0, 7.769294]], "positions": [[1.391183, 1.392323, 7.675962], [4.174683, 1.391177, 0.093332], [1.392317, 4.175823, 7.675962], [4.175817, 4.174677, 0.093332], [0.133482, 6.7e-05, 1.942324], [2.650018, 2.783567, 1.942324], [1.391183, 1.392323, 3.977979], [4.174683, 1.391177, 3.791315], [1.392317, 4.175823, 3.977979], [4.175817, 4.174677, 3.791315], [5.433518, -6.7e-05, 5.826971], [2.916982, 2.783433, 5.826971], [0.0, 0.0, -0.0], [2.7835, 2.7835, -0.0], [0.0, 0.0, 3.884647], [2.7835, 2.7835, 3.884647], [2.783268, -0.0002, 1.942324], [0.000232, 2.7833, 1.942324], [2.783732, 0.0002, 5.826971], [-0.000232, 2.7837, 5.826971]]}}], "superlattice": {"thicknesses_A": {"K₀.₅Na₀.₅TaO₃": 21.9, "SrTiO₃": 25.3}, "atoms_held": [1, 3, 6, 8, 11, 14, 17, 20, 23, 26, 29, 31, 34, 36, 39, 42, 45, 48, 51, 53, 56, 59, 63, 66, 70, 73, 76, 79, 82, 85, 89, 92, 95, 98, 102, 105, 108, 111, 115, 118], "structure_before_relaxing_A": {"symbols": ["O", "O", "O", "O", "O", "O", "O", "O", "O", "O", "O", "O", "O", "O", "O", "O", "O", "O", "O", "O", "O", "O", "O", "O", "O", "O", "O", "O", "O", "O", "O", "O", "O", "Ta", "Ta", "Ta", "Ta", "Ta", "Ta", "Ta", "Ta", "Ta", "Ta", "Ta", "K", "K", "K", "Na", "Na", "Na", "K", "K", "Na", "Na", "Na", "O", "O", "O", "O", "O", "O", "O", "O", "O", "O", "O", "O", "O", "O", "O", "O", "O", "O", "O", "O", "O", "O", "O", "O", "O", "O", "O", "O", "O", "O", "O", "O", "O", "O", "O", "O", "O", "O", "O", "Ti", "Ti", "Ti", "Ti", "Ti", "Ti", "Ti", "Ti", "Ti", "Ti", "Ti", "Ti", "Ti", "Sr", "Sr", "Sr", "Sr", "Sr", "Sr", "Sr", "Sr", "Sr", "Sr", "Sr", "Sr", "Sr"], "cell": [[5.567, 0.0, 0.0], [0.0, 5.567, 0.0], [0.0, 0.0, 47.123117]], "positions": [[1.34385, 1.43965, 47.085975], [1.34385, 1.43965, 7.916644], [1.34385, 1.43965, 15.87043], [4.151273, 1.36775, 7.951846], [4.151273, 1.36775, 15.905632], [1.415727, 4.19925, 0.001941], [1.415727, 4.19925, 7.955727], [1.415727, 4.19925, 15.909513], [4.22315, 4.12735, 7.990929], [4.22315, 4.12735, 15.944715], [0.020175, 0.032599, 1.988447], [0.020175, 0.032599, 9.942233], [0.020175, 0.032599, 17.896019], [2.753797, 2.760869, 1.988447], [2.753797, 2.760869, 9.942233], [2.753797, 2.760869, 17.896019], [1.34385, 1.43965, 4.014036], [1.34385, 1.43965, 11.967822], [1.34385, 1.43965, 19.921608], [4.151273, 1.36775, 3.978834], [4.151273, 1.36775, 11.93262], [4.151273, 1.36775, 19.886406], [1.415727, 4.19925, 3.974953], [1.415727, 4.19925, 11.928739], [1.415727, 4.19925, 19.882525], [4.22315, 4.12735, 3.93975], [4.22315, 4.12735, 11.893536], [4.22315, 4.12735, 19.847322], [5.546825, 5.534401, 5.96534], [5.546825, 5.534401, 13.919126], [2.813203, 2.806131, 5.96534], [2.813203, 2.806131, 13.919126], [2.813203, 2.806131, 21.872912], [0.0, 0.0, -0.0], [0.0, 0.0, 7.953786], [0.0, 0.0, 15.907572], [2.7835, 2.7835, 7.953786], [2.7835, 2.7835, 15.907572], [0.0, 0.0, 3.976893], [0.0, 0.0, 11.930679], [0.0, 0.0, 19.884465], [2.7835, 2.7835, 3.976893], [2.7835, 2.7835, 11.930679], [2.7835, 2.7835, 19.884465], [2.786238, 5.564289, 1.988447], [2.786238, 5.564289, 9.942233], [2.786238, 5.564289, 17.896019], [0.003369, 2.779999, 1.988447], [0.003369, 2.779999, 9.942233], [0.003369, 2.779999, 17.896019], [2.780762, 0.002711, 5.96534], [2.780762, 0.002711, 13.919126], [5.563631, 2.787001, 5.96534], [5.563631, 2.787001, 13.919126], [5.563631, 2.787001, 21.872912], [1.391183, 1.392323, 23.721903], [1.391183, 1.392323, 31.491197], [1.391183, 1.392323, 39.260491], [4.174683, 1.391177, 23.908567], [4.174683, 1.391177, 31.677861], [4.174683, 1.391177, 39.447155], [4.174683, 1.391177, 0.093332], [1.392317, 4.175823, 23.721903], [1.392317, 4.175823, 31.491197], [1.392317, 4.175823, 39.260491], [4.175817, 4.174677, 23.908567], [4.175817, 4.174677, 31.677861], [4.175817, 4.174677, 39.447155], [4.175817, 4.174677, 0.093332], [0.133482, 6.7e-05, 25.757559], [0.133482, 6.7e-05, 33.526853], [0.133482, 6.7e-05, 41.296147], [2.650018, 2.783567, 25.757559], [2.650018, 2.783567, 33.526853], [2.650018, 2.783567, 41.296147], [1.391183, 1.392323, 27.793214], [1.391183, 1.392323, 35.562508], [1.391183, 1.392323, 43.331802], [4.174683, 1.391177, 27.60655], [4.174683, 1.391177, 35.375844], [4.174683, 1.391177, 43.145138], [1.392317, 4.175823, 27.793214], [1.392317, 4.175823, 35.562508], [1.392317, 4.175823, 43.331802], [4.175817, 4.174677, 27.60655], [4.175817, 4.174677, 35.375844], [4.175817, 4.174677, 43.145138], [5.433518, 5.566933, 21.872912], [5.433518, 5.566933, 29.642206], [5.433518, 5.566933, 37.4115], [5.433518, 5.566933, 45.180794], [2.916982, 2.783433, 29.642206], [2.916982, 2.783433, 37.4115], [2.916982, 2.783433, 45.180794], [-0.0, 0.0, 23.815235], [-0.0, 0.0, 31.584529], [-0.0, 0.0, 39.353823], [2.7835, 2.7835, 23.815235], [2.7835, 2.7835, 31.584529], [2.7835, 2.7835, 39.353823], [2.7835, 2.7835, -0.0], [-0.0, 0.0, 27.699882], [-0.0, 0.0, 35.469176], [-0.0, 0.0, 43.23847], [2.7835, 2.7835, 27.699882], [2.7835, 2.7835, 35.469176], [2.7835, 2.7835, 43.23847], [2.783268, 5.5668, 25.757559], [2.783268, 5.5668, 33.526853], [2.783268, 5.5668, 41.296147], [0.000232, 2.7833, 25.757559], [0.000232, 2.7833, 33.526853], [0.000232, 2.7833, 41.296147], [2.783732, 0.0002, 21.872912], [2.783732, 0.0002, 29.642206], [2.783732, 0.0002, 37.4115], [2.783732, 0.0002, 45.180794], [5.566768, 2.7837, 29.642206], [5.566768, 2.7837, 37.4115], [5.566768, 2.7837, 45.180794]]}, "structure_after_relaxing_A": {"symbols": ["O", "O", "O", "O", "O", "O", "O", "O", "O", "O", "O", "O", "O", "O", "O", "O", "O", "O", "O", "O", "O", "O", "O", "O", "O", "O", "O", "O", "O", "O", "O", "O", "O", "Ta", "Ta", "Ta", "Ta", "Ta", "Ta", "Ta", "Ta", "Ta", "Ta", "Ta", "K", "K", "K", "Na", "Na", "Na", "K", "K", "Na", "Na", "Na", "O", "O", "O", "O", "O", "O", "O", "O", "O", "O", "O", "O", "O", "O", "O", "O", "O", "O", "O", "O", "O", "O", "O", "O", "O", "O", "O", "O", "O", "O", "O", "O", "O", "O", "O", "O", "O", "O", "O", "Ti", "Ti", "Ti", "Ti", "Ti", "Ti", "Ti", "Ti", "Ti", "Ti", "Ti", "Ti", "Ti", "Sr", "Sr", "Sr", "Sr", "Sr", "Sr", "Sr", "Sr", "Sr", "Sr", "Sr", "Sr", "Sr"], "cell": [[5.567, 0.0, 0.0], [0.0, 5.567, 0.0], [0.0, 0.0, 47.123117]], "positions": [[1.423272, 1.384938, 47.002709], [1.34385, 1.43965, 7.916644], [1.393421, 1.387075, 15.842906], [4.151273, 1.36775, 7.951846], [4.201642, 1.419229, 15.917405], [1.377987, 4.158802, 47.023163], [1.415727, 4.19925, 7.955727], [1.359426, 4.143997, 15.90052], [4.22315, 4.12735, 7.990929], [4.17074, 4.176616, 15.965872], [0.054292, 0.040658, 2.003172], [0.020175, 0.032599, 9.942233], [0.063564, 0.058313, 17.897528], [2.705774, 2.766465, 1.985446], [2.753797, 2.760869, 9.942233], [2.686599, 2.739801, 17.897277], [1.312813, 1.464668, 4.036041], [1.34385, 1.43965, 11.967822], [1.259812, 1.520921, 20.008535], [4.128513, 1.345407, 3.960489], [4.151273, 1.36775, 11.93262], [4.002925, 1.184574, 19.89804], [1.436773, 4.227331, 3.994823], [1.415727, 4.19925, 11.928739], [1.591467, 4.338416, 19.967691], [4.244368, 4.106854, 3.924549], [4.22315, 4.12735, 11.893536], [4.38246, 3.967861, 19.744479], [5.534933, 5.534979, 5.969752], [5.546825, 5.534401, 13.919126], [2.824262, 2.804992, 5.964982], [2.813203, 2.806131, 13.919126], [2.934447, 2.812588, 21.837518], [0.007512, 5.53377, 0.057535], [0.0, 0.0, 7.953786], [0.006777, 5.567319, 15.90912], [2.7835, 2.7835, 7.953786], [2.783878, 2.780327, 15.909609], [5.566646, 5.558045, 4.003332], [0.0, 0.0, 11.930679], [0.006306, 0.012842, 19.898033], [2.777284, 2.776261, 3.957097], [2.7835, 2.7835, 11.930679], [2.815292, 2.803844, 19.895526], [2.78985, 5.552125, 1.97253], [2.786238, 5.564289, 9.942233], [2.792602, 5.557125, 17.865734], [0.003251, 2.733145, 2.006723], [0.003369, 2.779999, 9.942233], [0.043537, 2.775649, 17.85051], [2.780245, 0.002302, 5.96851], [2.780762, 0.002711, 13.919126], [5.555129, 2.781796, 5.969748], [5.563631, 2.787001, 13.919126], [5.555202, 2.899338, 22.041193], [1.403854, 1.343076, 23.710991], [1.391183, 1.392323, 31.491197], [1.366448, 1.447545, 39.260595], [4.182983, 1.364631, 23.884845], [4.174683, 1.391177, 31.677861], [4.145567, 1.389128, 39.443185], [4.207151, 1.443953, 0.009321], [1.392312, 4.142579, 23.760468], [1.392317, 4.175823, 31.491197], [1.416169, 4.232517, 39.262947], [4.129332, 4.182707, 23.939318], [4.175817, 4.174677, 31.677861], [4.209833, 4.176788, 39.445674], [4.15868, 4.193771, 0.015191], [0.130813, 5.562278, 25.75211], [0.133482, 6.7e-05, 33.526853], [0.126106, 0.036188, 41.293638], [2.652482, 2.721938, 25.754851], [2.650018, 2.783567, 33.526853], [2.659606, 2.814274, 41.292618], [1.408454, 1.343168, 27.807007], [1.391183, 1.392323, 35.562508], [1.386914, 1.424528, 43.318049], [4.201965, 1.386989, 27.618154], [4.174683, 1.391177, 35.375844], [4.16393, 1.40795, 43.157521], [1.37594, 4.12817, 27.777785], [1.392317, 4.175823, 35.562508], [1.395756, 4.212501, 43.311325], [4.148508, 4.169323, 27.592972], [4.175817, 4.174677, 35.375844], [4.192469, 4.196641, 43.14951], [5.449747, 5.462152, 21.838985], [5.433175, 5.541624, 29.641875], [5.433518, 5.566933, 37.4115], [5.460646, 0.020651, 45.174389], [2.91675, 2.776869, 29.641384], [2.916982, 2.783433, 37.4115], [2.885249, 2.810898, 45.177289], [0.002922, 0.112828, 23.822307], [0.0, 0.0, 31.584529], [-0.003924, 5.493993, 39.343368], [2.775379, 2.898141, 23.827349], [2.7835, 2.7835, 31.584529], [2.77797, 2.709263, 39.364538], [2.800497, 2.736503, 0.064263], [0.002457, 0.092406, 27.69948], [0.0, 0.0, 35.469176], [0.004016, 5.486127, 43.208173], [2.783, 2.871212, 27.697605], [2.7835, 2.7835, 35.469176], [2.780532, 2.700072, 43.263861], [2.781759, 0.07705, 25.763992], [2.783268, 5.5668, 33.526853], [2.783587, 5.504149, 41.291995], [5.563675, 2.865088, 25.728081], [0.000232, 2.7833, 33.526853], [-0.000494, 2.720738, 41.29367], [2.791479, 0.05777, 21.989051], [2.786827, 0.028173, 29.648658], [2.783732, 0.0002, 37.4115], [2.794137, 5.519405, 45.160606], [5.566138, 2.815042, 29.642728], [5.566768, 2.7837, 37.4115], [0.001216, 2.745763, 45.171948]]}}, "run_times": ["r²SCAN relaxation of a strained layer in the DFT code, 4 runs (20 atoms): 21 to 35 s each on 16 vCPUs (AMD EPYC).", "r²SCAN bands and permittivity of a strained layer in the DFT code, 2 runs (20 atoms): 61 to 63 s each on 16 vCPUs (AMD EPYC).", "r²SCAN, HSE06, dielectric-dependent hybrid and spin–orbit levels of a strained layer in the DFT code, 2 runs (20 atoms): 113 to 129 s each on 16 vCPUs (Intel Xeon).", "r²SCAN relaxation of the superlattice (120 atoms): 789 s on 16 vCPUs (Intel Xeon).", "r²SCAN relaxation of the superlattice (120 atoms): 216 s on 16 vCPUs (Intel Xeon)."]}